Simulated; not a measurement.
{"formula": "Nb2O5", "space_group": "C2/c", "property": "a dopant's or impurity's charge states, levels and formation energy", "of": {"defect": "Na on Nb's site"}, "series": ["Guests on Nb's site in Nb2O5 (C2/c)", "Na on Nb's site in different crystals"], "results": {"r²SCAN": {"method": {"name": "r²SCAN supercell at one k-point, searched from several starting structures in PBEsol, corrected for its size, and set against HSE06's band edges, with the energies of the states that are stable or nearly so from a larger supercell of 168 atoms", "program": "VASP 6.6.1 for the supercells and the alignment of the band edges, and our DFT code for the host's permittivities, gap in HSE06 and competing phases, with our own scripts for the search, the relaxations and the size correction", "known_error": "As it's run here, against 16 measured levels of s and p elements on a site (12 in Si or Ge), this method was 0.09 eV off on average, or 7% of the gap (34% at worst), where guessing mid-gap is 31% off. That passed our mark. It gave no value for 2 more. The tests of the method as it's run here weren't blind: the calculation, and our rules for which values count, were refined after results on those cases had been seen, though nothing was fitted to them. Formation energies were checked only for 8 interstitial 3d metals in Si, and were 0.43 eV (16%) from measured ones on average, and mostly too low.", "formation_energies": "They are VASP's, all raised by 0.24 eV, which is our DFT code's difference from it on single points at a charge of −4, each with its own elements. That is because VASP's PAW files here are lighter. At a charge of 0 the shifted energy still lies about 0.23 eV below our DFT code's."}, "values": {"host_band_gap_in_HSE06_eV": 4.06, "stable_charges": [0, -4], "further_charges_may_be_stable": true, "transition_levels": [{"charges": "0/-4", "above_valence_band_eV": 1.77, "below_conduction_band_eV": 2.29}], "formation_energy_with_fermi_level_at_valence_band_top_eV": {"0": 6.01, "-1": 7.79, "-2": 10.07, "-4": 13.08}, "formation_energy_with_fermi_level_in_mid_gap_eV": 4.96, "growth_for_these_energies": {"favours_the_defect": "most", "chemical_potentials_from_elements_at_0_K_eV": {"Na": -3.28, "Nb": -7.36}, "in_equilibrium_with": ["O₂ gas at 1000 K and 1 bar", "solid NaNb₃O₈ (structure by analogy)"]}}, "bader_charges": {"method": "Bader's partition of r²SCAN's density in our DFT code, on VASP's structures and spins, in units of e. They are usually much smaller than formal charges.", "by_the_cell's_charge": {"+4": {"guest": 0.9, "atom_that_it_replaces": 2.88, "nearest_neighbours": [{"element": "O", "count": 5, "mean_charge": -0.91, "in_the_perfect_crystal": -1.18}]}, "+1": {"guest": 0.88, "atom_that_it_replaces": 2.88, "nearest_neighbours": [{"element": "O", "count": 6, "mean_charge": -0.79, "in_the_perfect_crystal": -1.17}]}, "0": {"guest": 0.88, "atom_that_it_replaces": 2.88, "nearest_neighbours": [{"element": "O", "count": 6, "mean_charge": -0.86, "in_the_perfect_crystal": -1.17}]}, "−4": {"guest": 0.87, "atom_that_it_replaces": 2.88, "nearest_neighbours": [{"element": "O", "count": 6, "mean_charge": -1.1, "in_the_perfect_crystal": -1.17}]}}}, "second_code": {"method": "Our DFT code repeated the stable states in r²SCAN as single points on VASP's structures and spins, with its own PAW files and its own energies of the elements. It then searched each for a lower electronic state, with the spin free and the atoms held. The structures, the band edges, any change in a larger supercell and any hydrogen-like estimate are taken from the first calculation, so those aren't checked.", "levels_above_valence_band": {"(0/−4)": {"VASP_eV": 1.77, "dft_eV": 1.71, "difference_as_percent_of_the_gap": -1.4}}, "formation_energy_from_the_elements_in_mid_gap": {"VASP_eV": 8.79, "dft_eV": 9.04, "difference_as_percent": 2.8}, "search_by_charge": {"+4": "It found no state more than 0.05 eV lower.", "+1": "It found no state more than 0.05 eV lower.", "0": "It found no state more than 0.05 eV lower.", "−4": "It found no state more than 0.05 eV lower."}}}, "HSE06": {"method": {"name": "HSE06 supercell at one k-point, with the atoms relaxed from where r²SCAN left them after a search in PBEsol, and from its own state with a further hole, and corrected for its size, with r²SCAN's changes of energy in a larger supercell of 168 atoms", "program": "Our DFT code, after the semilocal runs in VASP 6.6.1, with our own scripts for the search, the relaxations and the size correction", "known_error": "As it's run here, against 18 measured levels of s and p elements on a site (13 in Si or Ge), this method was 0.08 eV off on average, or 9% of the gap (36% at worst), and mostly too high, where guessing mid-gap is 32% off. That passed our mark. The tests of the method as it's run here weren't blind: the calculation, and our rules for which values count, were refined after results on those cases had been seen, though nothing was fitted to them."}, "values": {"host_band_gap_eV": 4.08, "stable_charges": null, "transition_levels": [{"charges": "+4/+1", "above_valence_band_eV": null, "below_conduction_band_eV": null}, {"charges": "+1/0", "above_valence_band_eV": null, "below_conduction_band_eV": null}, {"charges": "0/-1", "above_valence_band_eV": 1.75, "below_conduction_band_eV": 2.33}, {"charges": "-1/-4", "above_valence_band_eV": 1.82, "below_conduction_band_eV": 2.26}]}}, "DD-RSH-CAM": {"method": {"name": "DD-RSH-CAM supercell at one k-point, with the atoms relaxed from where r²SCAN left them after a search in PBEsol, and from its own state with a further hole, and corrected for its size, with r²SCAN's changes of energy in a larger supercell of 168 atoms", "program": "Our DFT code, after the semilocal runs in VASP 6.6.1, with our own scripts for the search, the relaxations and the size correction", "known_error": "As it's run here, against 16 measured levels of s and p elements on a site (13 in Si or Ge), this method was 0.10 eV off on average, or 10% of the gap (42% at worst), and mostly too high, where guessing mid-gap is 31% off. That passed our mark. It gave no value for 2 more. The tests of the method as it's run here weren't blind: the calculation, and our rules for which values count, were refined after results on those cases had been seen, though nothing was fitted to them."}, "values": {"host_band_gap_eV": 4.82, "stable_charges": null, "transition_levels": [{"charges": "+4/+1", "above_valence_band_eV": null, "below_conduction_band_eV": null}, {"charges": "+1/0", "above_valence_band_eV": null, "below_conduction_band_eV": null}, {"charges": "0/-1", "above_valence_band_eV": 2.12, "below_conduction_band_eV": 2.7}, {"charges": "-1/-4", "above_valence_band_eV": 2.47, "below_conduction_band_eV": 2.35}]}}}, "agreement": "This defect has no settled list of stable charges in HSE06 or DD-RSH-CAM, so the functionals aren't compared on those, or on whether it has donor or acceptor levels. Of the levels that can be compared, (−1/−4) differs most: HSE06 and DD-RSH-CAM put it 45% and 51% of the way up their gaps, and differ by 6% of the gap. Levels that aren't settled in HSE06 and DD-RSH-CAM are left out of this comparison, and may differ more. These results aren't independent: the hybrids start from r²SCAN's structures and spins, from each other's, or from their own with a further hole, and try no other charge, and r²SCAN takes HSE06's band edges.", "formation_energy_from_the_elements_in_mid_gap": {"about": "The guest comes from its element at 0 K, and any atom that it replaces returns to its own, so no compound limits their chemical potentials. The Fermi level is in the middle of HSE06's gap, and each method has its own lowest charge there. The elements have r²SCAN's structures and magnetic orders in each method, but for weak moments and moves worth under 0.05 eV, and any change that r²SCAN found in a larger supercell is added in each, unless the notes on HSE06 say otherwise. Unless it's noted otherwise, the r²SCAN and rev-vdW-DF2 values are VASP's, shifted by our DFT code's difference from it on single points in r²SCAN. The HSE06 value comes from the same code and supercells as its levels, with no dispersion forces. The rev-vdW-DF2 value comes from single points in VASP on r²SCAN's structures and spins, at each charge within 0.5 eV of the lowest in r²SCAN. HSE06's and rev-vdW-DF2's formation energies haven't been checked against measurements. The shift of VASP's values is 0.24 eV upwards.", "r²SCAN": {"program": "VASP, shifted towards our DFT code", "charge": -4, "energy_eV": 9.04}, "HSE06": {"no_value": "It isn't settled in this method."}, "rev-vdW-DF2": {"program": "VASP, shifted towards our DFT code", "charge": -4, "energy_eV": 8.5}, "agreement": {"on_the_sign": "they agree", "spread_eV": 0.54, "spread_as_percent_of_the_mean_size": 6}}, "explaining_quantities": {"about": "These are for the first supercell, and the charges that came out stable, except those whose energy is only an estimate. Each functional relaxes from the last one's structure, and stops once it's predicted to gain under 8 meV more (16 in r²SCAN, after its first step), so distances may be a few hundredths of an Å off its own minimum, or still the last one's. One k-point can split bonds that should be equal, by as much as 6% for a soft centre in a narrow gap, and so a splitting of that size doesn't show a real distortion. A guest's move off its site may be false too. Orbitals are Kohn–Sham ones at the supercell's one k-point, which misses the band edges, and count from that functional's own valence-band top with no correction for the cell's charge, so they aren't transition levels. The nearest atoms needn't all be bonded.", "host_band_edges_on_r²SCAN's_structure_with_the_mean_potentials_aligned": {"r²SCAN": {"valence_band_top_eV": 0.0, "conduction_band_bottom_eV": 3.01}, "HSE06": {"valence_band_top_eV": -0.7, "conduction_band_bottom_eV": 3.36}}, "host_static_permittivity_in_r²SCAN_principal_values": [17.1, 30.3, 58.0], "r²SCAN": {"moments_and_shares": "within VASP's atomic spheres", "nearest_atoms_of_the_replaced_atom_Å": {"O": [1.82, 1.93, 1.96, 2.06, 2.13, 2.23]}, "by_charge": {"+4": {"is_settled": false, "nearest_atoms_Å": {"O": [2.15, 2.18, 2.23, 2.36, 2.48, 2.89]}, "guest_off_its_site_Å": 0.06, "largest_move_of_a_host_atom_Å": 2.47, "the_cell's_moment_μB": 0, "highest_filled_orbital": {"eV": 0.07, "percent_on_the_guest": 0}, "lowest_empty_orbital": {"eV": 1.23, "percent_on_the_guest": 0}}, "+1": {"is_settled": false, "nearest_atoms_Å": {"O": [2.14, 2.16, 2.17, 2.27, 2.3, 2.35]}, "guest_off_its_site_Å": 0.28, "largest_move_of_a_host_atom_Å": 1.87, "the_cell's_moment_μB": 1, "moment_on_the_guest_μB": 0.0, "highest_filled_orbital": {"eV": -0.06, "percent_on_the_guest": 0}, "lowest_empty_orbital": {"eV": 0.64, "percent_on_the_guest": 0}}, "0": {"nearest_atoms_Å": {"O": [2.16, 2.16, 2.2, 2.22, 2.25, 2.33]}, "guest_off_its_site_Å": 0.23, "largest_move_of_a_host_atom_Å": 1.82, "the_cell's_moment_μB": 0, "highest_filled_orbital": {"eV": 0.23, "percent_on_the_guest": 0}, "lowest_empty_orbital": {"eV": 3.07, "percent_on_the_guest": 0}}, "-4": {"nearest_atoms_Å": {"O": [2.14, 2.15, 2.18, 2.19, 2.28, 2.28]}, "guest_off_its_site_Å": 0.11, "largest_move_of_a_host_atom_Å": 0.3, "the_cell's_moment_μB": 0, "highest_filled_orbital": {"eV": 0.05, "percent_on_the_guest": 0}, "lowest_empty_orbital": {"eV": 3.07, "percent_on_the_guest": 0}}}}, "HSE06": {"moments_and_shares": "Hirshfeld's and Voronoi's, in our DFT code", "nearest_atoms_of_the_replaced_atom_Å": {"O": [1.78, 1.91, 1.94, 2.07, 2.12]}, "by_charge": {"+4": {"is_settled": false, "nearest_atoms_Å": {"O": [2.16, 2.22, 2.28, 2.39, 2.53]}, "guest_off_its_site_Å": 0.07, "largest_move_of_a_host_atom_Å": 2.5, "the_cell's_moment_μB": 0, "highest_filled_orbital": {"eV": 0.29, "percent_on_the_guest": 1}, "lowest_empty_orbital": {"eV": 2.69, "percent_on_the_guest": 0}}, "+1": {"is_settled": false, "nearest_atoms_Å": {"O": [2.17, 2.18, 2.21, 2.3, 2.34, 2.42]}, "guest_off_its_site_Å": 0.31, "largest_move_of_a_host_atom_Å": 1.97, "the_cell's_moment_μB": 1, "moment_on_the_guest_μB": 0.01, "highest_filled_orbital": {"eV": -0.12, "percent_on_the_guest": 0}, "lowest_empty_orbital": {"eV": 2.43, "percent_on_the_guest": 1}}, "0": {"is_settled": false, "nearest_atoms_Å": {"O": [2.19, 2.2, 2.25, 2.28, 2.29, 2.3]}, "guest_off_its_site_Å": 0.2, "largest_move_of_a_host_atom_Å": 1.92, "the_cell's_moment_μB": 0, "highest_filled_orbital": {"eV": 0.41, "percent_on_the_guest": 1}, "lowest_empty_orbital": {"eV": 4.26, "percent_on_the_guest": 0}}, "-1": {"is_settled": false, "nearest_atoms_Å": {"O": [2.14, 2.16, 2.18, 2.2, 2.22, 2.23]}, "guest_off_its_site_Å": 0.34, "largest_move_of_a_host_atom_Å": 1.49, "the_cell's_moment_μB": 1, "moment_on_the_guest_μB": 0.01, "highest_filled_orbital": {"eV": 0.93, "percent_on_the_guest": 2}, "lowest_empty_orbital": {"eV": 3.91, "percent_on_the_guest": 0}}, "-4": {"is_settled": false, "nearest_atoms_Å": {"O": [2.14, 2.17, 2.22, 2.22, 2.29, 2.33]}, "guest_off_its_site_Å": 0.11, "largest_move_of_a_host_atom_Å": 0.33, "the_cell's_moment_μB": 0, "highest_filled_orbital": {"eV": -0.02, "percent_on_the_guest": 0}, "lowest_empty_orbital": {"eV": 4.23, "percent_on_the_guest": 0}}}}, "DD-RSH-CAM": {"moments_and_shares": "Hirshfeld's and Voronoi's, in our DFT code", "nearest_atoms_of_the_replaced_atom_Å": {"O": [1.77, 1.9, 1.94, 2.06, 2.12]}, "by_charge": {"+4": {"is_settled": false, "nearest_atoms_Å": {"O": [2.14, 2.21, 2.3, 2.35, 2.55]}, "guest_off_its_site_Å": 0.11, "largest_move_of_a_host_atom_Å": 2.54, "the_cell's_moment_μB": 0, "highest_filled_orbital": {"eV": 0.34, "percent_on_the_guest": 0}, "lowest_empty_orbital": {"eV": 3.95, "percent_on_the_guest": 0}}, "+1": {"is_settled": false, "nearest_atoms_Å": {"O": [2.18, 2.18, 2.21, 2.29, 2.36, 2.43]}, "guest_off_its_site_Å": 0.31, "largest_move_of_a_host_atom_Å": 2.01, "the_cell's_moment_μB": 1, "moment_on_the_guest_μB": 0.0, "highest_filled_orbital": {"eV": -0.13, "percent_on_the_guest": 0}, "lowest_empty_orbital": {"eV": 3.79, "percent_on_the_guest": 1}}, "0": {"is_settled": false, "nearest_atoms_Å": {"O": [2.19, 2.21, 2.27, 2.28, 2.28, 2.31]}, "guest_off_its_site_Å": 0.18, "largest_move_of_a_host_atom_Å": 1.96, "the_cell's_moment_μB": 0, "highest_filled_orbital": {"eV": 0.37, "percent_on_the_guest": 1}, "lowest_empty_orbital": {"eV": 5.04, "percent_on_the_guest": 0}}, "-1": {"is_settled": false, "nearest_atoms_Å": {"O": [2.13, 2.18, 2.19, 2.19, 2.24, 2.24]}, "guest_off_its_site_Å": 0.34, "largest_move_of_a_host_atom_Å": 1.55, "the_cell's_moment_μB": 1, "moment_on_the_guest_μB": 0.0, "highest_filled_orbital": {"eV": 0.86, "percent_on_the_guest": 2}, "lowest_empty_orbital": {"eV": 4.96, "percent_on_the_guest": 0}}, "-4": {"is_settled": false, "nearest_atoms_Å": {"O": [2.14, 2.18, 2.22, 2.23, 2.29, 2.35]}, "guest_off_its_site_Å": 0.12, "largest_move_of_a_host_atom_Å": 0.35, "the_cell's_moment_μB": 0, "highest_filled_orbital": {"eV": -0.04, "percent_on_the_guest": 0}, "lowest_empty_orbital": {"eV": 5.0, "percent_on_the_guest": 0}}}}}, "structure": {"host": {"relaxed_in": "r²SCAN", "relaxed_by": "our DFT code", "cell": {"a": 12.795, "b": 4.893, "c": 5.577, "beta": 104.55}, "sites": [["Nb", "8f", 0.1403, 0.2423, 0.2512], ["O", "4e", 0, 0.1056, 0.25], ["O", "8f", 0.1099, 0.4453, 0.9734], ["O", "8f", 0.2055, 0.07, 0.6279]], "starting_structure": "a measured one from the Crystallography Open Database"}, "defect_in_r²SCAN": {"supercell_vectors_Å": [[6.397, -7.339, 0.03], [-7.823, -2.446, 5.362], [-4.971, -7.339, -5.421]], "the_16_nearest_atoms_from_the_guest_by_charge_Å": {"+4, not settled": [["O", -1.92, -0.94, -0.17], ["O", 1.13, -1.69, -0.8], ["O", 1.82, 1.01, 0.81], ["O", 0.29, -0.82, 2.2], ["O", -1.61, 1.33, 1.34], ["O", -1.57, 2.39, -0.36], ["Nb", 2.03, 0.06, 2.64], ["O", -1.0, -1.59, -2.77], ["O", -2.67, 1.85, -0.87], ["O", 2.32, 1.45, -1.97], ["O", -2.92, 1.08, 1.41], ["O", 0.94, 3.25, -0.72], ["O", 2.78, -1.49, 1.55], ["Nb", 2.67, -2.35, -0.07], ["Nb", -3.54, -0.32, -0.26], ["Nb", -0.72, -2.36, 2.63]], "+1, not settled": [["O", -1.13, 1.53, 0.98], ["O", 1.75, 1.0, 0.77], ["O", 0.9, -1.77, -0.87], ["O", 0.09, -0.87, 2.09], ["O", -1.42, -0.55, -1.72], ["O", -2.05, -0.99, -0.61], ["Nb", 1.89, 0.01, 2.66], ["O", 2.14, 1.48, -2.05], ["O", -1.34, -1.54, -2.66], ["O", 2.59, -1.51, 1.51], ["O", 0.73, 3.21, -0.78], ["Nb", 2.52, -2.44, -0.06], ["Nb", 2.58, 2.43, -0.04], ["Nb", -1.0, 2.26, 2.55], ["O", -0.94, -3.3, 0.97], ["O", -3.04, 1.42, -1.28]], "0": [["O", -1.02, 1.65, 0.96], ["O", 0.97, -1.71, -0.9], ["O", 1.79, 1.04, 0.73], ["O", -2.0, -0.8, -0.55], ["O", 0.15, -0.83, 2.08], ["O", -1.4, -0.38, -1.82], ["Nb", 1.94, 0.06, 2.62], ["O", -1.28, -1.52, -2.68], ["O", 2.65, -1.46, 1.45], ["O", 2.21, 1.54, -2.07], ["O", 0.8, 3.28, -0.79], ["Nb", 2.57, -2.39, -0.12], ["O", -0.85, -3.3, 0.95], ["Nb", -0.86, -2.34, 2.54], ["Nb", -0.9, 2.38, 2.53], ["Nb", 2.64, 2.48, -0.06]], "-4": [["O", -0.06, 0.99, -1.89], ["O", -1.95, -0.92, -0.09], ["O", 1.15, -1.65, -0.86], ["O", -0.81, 1.73, 1.06], ["O", 0.33, -0.78, 2.12], ["O", 1.93, 1.0, 0.68], ["Nb", 2.06, 0.14, 2.61], ["O", -1.07, -1.58, -2.83], ["Nb", -3.44, 0.0, -0.13], ["O", -2.81, 1.58, -1.27], ["O", 2.83, -1.41, 1.47], ["O", -0.7, -3.29, 1.07], ["Nb", -0.68, -2.32, 2.6], ["Nb", 0.71, -2.28, -2.7], ["O", 1.02, 3.39, -0.75], ["Nb", 2.76, -2.36, -0.09]]}}}, "notes": {"on all the methods": ["Charges from +4 to −4 were calculated, in a supercell of 70 atoms whose images lie 9.7 Å apart. There, at one mean-value k-point, away from Γ, VASP relaxed 181 defect structures with PBEsol, and then, with r²SCAN, the best at each charge that the defect held. A relaxation stops, often at its first step in the second functional, once it is predicted to gain under 4 meV more in the first or 8 meV in the second (16 after its first step), and that gain is counted. One that runs out of steps may have up to 50 meV left. The size correction (after Kumagai and Oba) uses a static permittivity of 17 to 58 by axis. Of the structures in PBEsol, 64 began from random distortions, at charges of +4, +3, +1, 0, −1 and −4, and 39 of these came to no usable end. Where PBEsol left other forms near the best there, the lowest few were relaxed in r²SCAN too. Last, five in PBEsol began from the best structure of a nearby charge. That stage found no clearly lower state that is counted. Since the first supercell's size can decide between close structures, one more of them, at a charge of +1, was relaxed in r²SCAN in a larger one too. No clearly lower state came of that.", "At a charge of +4 at least one starting structure didn't settle, or moved atoms too far out for this cell, and is left out.", "This Na has no valence electron left to give once the defect's charge is −4, so at 0 and +4 the further holes are on the host's atoms.", "Only the nearest neighbours are listed, so longer bonds may be left out.", "Every value leaves out spin–orbit coupling, which in r²SCAN hardly changes the host's gap.", "The host was relaxed with its symmetry kept. On a coarser k-mesh that both codes took, VASP's gap with the supercell's PAW files differs from our DFT code's in HSE06 by −0.085 eV (−2.1%), and in DD-RSH-CAM by −0.088 eV (−1.8%). The conduction-band bottom is set by our DFT code's gap, so depths below it from VASP's cells would change by as much against VASP's own.", "DD-RSH-CAM's share of exact exchange comes from the electronic permittivity in r²SCAN, and wasn't made self-consistent. Fitted to the screening in the random-phase approximation on r²SCAN's bands, its inverse range is 1.41 Å⁻¹.", "The search can still miss a lower structure. In 91 settled defects of a random sample, twelve further random starting structures at each charge that they held lowered the least energy at some Fermi level by over 0.1 eV in 11, in r²SCAN's first supercell. The median of those falls was 0.4 eV (17% of the gap), and the largest 1.9 eV. Counting unstable charges too, 27 of 424 states fell by over 0.1 eV. This record's values include no such further random structures.", "To scale any error here, 0.1 eV is 2.5% of this crystal's gap in HSE06. The tests and other runs of ours that the methods' notes cite mostly used earlier builds of the programs."], "on r²SCAN": ["Aligned by the mean electrostatic potential, HSE06's valence-band top lies 0.70 eV below r²SCAN's, and its conduction-band bottom 0.35 eV above r²SCAN's, whose gap is 3.01 eV with the supercell's settings. Unless it is said below, a deep level stays put while those edges move, so its depth changes by that edge's shift.", "With r²SCAN, VASP also relaxed the states that are stable or nearly so in a larger supercell, of 168 atoms whose images lie 12.8 Å apart, and corrected them likewise. That changed their energies by +0.86 eV at +4, +0.57 eV at +3, +0.15 eV at +1, +0.13 eV at 0, +0.05 eV at −1, +0.12 eV at −2 and +0.32 eV at −4. The results include those changes, while the structures and the relaxation that follows a capture are the first cell's. Any other charge takes the change of the nearest one that was repeated. Counting from the valence-band top, the first cell alone gave (+4/0) unsettled at 1.24 eV; (0/−4) at 1.72 eV. Not all of that is settled. A still larger cell might move the formation energy by up to as much again, either way.", "The level (0/−4) takes more than one electron at once (negative U), and there the charge −1 lies 0.01 eV higher, −2 lies 0.53 eV higher and −3 lies 0.68 eV higher with its hole self-trapped (and its self-interaction taken out).", "At a charge of −4, it has 6 O at 2.14 to 2.28 Å, where Nb had 6 O at 1.80 to 2.22 Å. At a charge of 0, it has 6 O at 2.16 to 2.33 Å, where Nb had 6 O at 1.80 to 2.22 Å, and one O atom has moved 1.8 Å off its site, and two O have formed a bond of 1.43 Å. At a charge of +1, with one unpaired electron and 72% of the atoms' spin on two O, it has 6 O at 2.14 to 2.35 Å, where Nb had 6 O at 1.80 to 2.22 Å, and lies 0.3 Å off the site, and one O atom has moved 1.9 Å off its site, and two O have formed a bond of 1.35 Å. At a charge of +4, it has 5 O at 2.15 to 2.48 Å, where Nb had 6 O at 1.80 to 2.22 Å (of which 1 O is now 2.89 Å away), and one O atom has moved 2.5 Å off its site, and two O have formed a bond of 1.33 Å.", "At a charge of −2 it or the atoms near it can rearrange, but the best such structure that was found misses being stable by 0.53 eV where it comes nearest: it has 6 O at 2.11 to 2.30 Å, where Nb had 6 O at 1.80 to 2.22 Å, and 2 O atoms have moved 0.6 to 0.8 Å off their sites, and two O have formed a bond of 1.48 Å.", "At a charge of 0 the defect can capture an electron from the conduction-band bottom, which frees 2.28 eV. Its luminescence isn't settled, since with the atoms held the charge of −1 didn't stay on the defect, so these numbers are only for information. The atoms then move, by 4.6 amu^½ Å in mass-weighted distance, and give 2.16 eV to phonons, so the emission peaks at 0.13 eV. Of that relaxation, 0.17 eV is the correction for the cell's size, mostly for the ions' polarisation beyond it. The motion and its forces are only those within the cell. By the forces that set off that motion, the phonons' mean energy is 13 meV, and so the Huang–Rhys factor is 167. That makes the band 0.39 eV wide at half its height in the cold, and 0.79 eV at 300 K. The two states' parabolas cross 0.00 eV up, which is the classical barrier to capture without light. Any error in HSE06's gap passes into these energies. This capture is at the level (0/−1), 1.78 eV above the valence-band top and 2.28 eV below the conduction-band bottom. That isn't among the levels above, since the state at a charge of −1 misses being stable by 0.01 eV where it comes nearest. In that state, with one unpaired electron and 68% of the atoms' spin on one O, it has 6 O at 2.13 to 2.19 Å, where Nb had 6 O at 1.80 to 2.22 Å, and lies 0.3 Å off the site, and one O atom has moved 1.5 Å off its site, and two O have formed a bond of 1.36 Å.", "These further numbers aren't settled. A state at a charge of +2 isn't counted, since this method can't put a further, loosely held hole on the same footing as the trapped first one. If it is counted, then by r²SCAN's own states, at +4, +3, +2, +1, 0, −1, −2 and −4, without the trapped one, (+4/+1) lies 1.06 eV above the valence-band top, and the metastable (+3/+2) lies 1.39 eV above the valence-band top.", "At a charge of +1, but for the move of the valence-band top to HSE06's, holes are bound hardly more deeply than in the perfect crystal, if at all, and may lie on the host. So that charge isn't counted. Whether a charge more positive than 0 is stable isn't known, since that turns on an energy that this method can't give.", "These numbers aren't settled, and are only for information. With the Fermi level at the valence-band top, the formation energy came out at 1.77 eV at a charge of +4, 2.87 eV at +3 and 4.94 eV at +1. Counted from the valence-band top, the runs put the level (+4/+1) at 1.06 eV and the level (+1/0) at 1.07 eV.", "With the Fermi level at the valence-band top, the formation energy is 11.99 eV at a charge of −3. By these runs that charge is never stable.", "O₂ is taken as no richer than at 1000 K and 1 bar, and all else is at 0 K. With the Fermi level less than 0.79 eV below the conduction-band bottom its energy is below zero, so it would form until it had pushed the Fermi level back.", "In such a compound of Nb, HSE06's gap may be too wide as well as too narrow, and the levels' depths err with it. The edges' error also passes into the formation energies of charged states, and of those with a shallow or localised carrier.", "The chemical potentials rest on energies at 0 K in r²SCAN, by our DFT code, of the elements, the host and any competing phases, each relaxed within its symmetry and searched for lower magnetic states in small cells. Those phases were picked from lists of known and predicted crystals by earlier calculations and learned potentials' estimates, so one may have been missed. Unmeasured cells that seem to be only the host with a little of the guest weren't counted.", "Between the charges +4 and +1 this Na's Bader charge changes by only 0.02 e, so the carriers that make that difference probably lie mostly on the host's atoms.", "Between the charges +1 and 0 this Na's Bader charge changes by only 0.01 e, so the carriers that make that difference probably lie mostly on the host's atoms.", "Between the charges 0 and −4 this Na's Bader charge changes by only 0.01 e, so the carriers that make that difference probably lie mostly on the host's atoms."], "on HSE06": ["Our DFT code then relaxed the perfect cell and ten of the defect's structures in HSE06, on the same lattice. The perfect cell's atoms moved by up to 0.11 Å, which gained 1.05 eV, and the defect's structures were given the same moves beforehand. The valence-band top and the gap of 4.08 eV are HSE06's by our DFT code for the crystal's own cell, whose atoms were relaxed likewise, but on a k-mesh and with its symmetry kept. That widened the gap by 0.02 eV.", "The study in r²SCAN has these doubts. At a charge of +1, but for the move of the valence-band top to HSE06's, holes are bound hardly more deeply than in the perfect crystal, if at all, and may lie on the host. So that charge isn't counted. Whether a charge more positive than 0 is stable isn't known, since that turns on an energy that this method can't give. But for a further hole, the hybrid started only from its structures, so a level beside a charge of +1 isn't settled here either.", "At each structure's end our DFT code searched for a lower electronic state, with the net spin free. The atoms were held in that search, so it can miss a state that is lower only once they have moved. At a charge of +4 the state that counts is that search's, with opposed moments and no net spin, and lies 0.36 eV below the state with no net spin from which the search began, which is part of its gain on relaxing.", "At a charge of 0 the defect was also relaxed from this hybrid's state at a charge of −1, with a further hole put on another O nearby, which gave no clearly lower state with that hole trapped.", "With r²SCAN, VASP also relaxed the states that are stable or nearly so in a larger supercell, of 168 atoms whose images lie 12.8 Å apart, and corrected them likewise. That changed their energies by +0.86 eV at +4, +0.57 eV at +3, +0.15 eV at +1, +0.13 eV at 0, +0.05 eV at −1, +0.12 eV at −2 and +0.32 eV at −4. HSE06 wasn't run in that cell, and its energies at those charges are given the same changes. Any other charge takes the change of the nearest one that was repeated.", "As the Fermi level rises through the gap, the defect's charge seems to go from +4 to +1, then 0, then −1, then −4. (+4/+1) isn't settled, and came out 1.05 eV above the valence-band top and 3.03 eV below the conduction-band bottom. It takes more than one electron at once (negative U), and there the charge +3 lies 0.18 eV higher and +2 lies 0.78 eV higher. (+1/0) isn't settled, and came out 1.23 eV above the valence-band top and 2.85 eV below the conduction-band bottom. (0/−1) lies 1.75 eV above the valence-band top and 2.33 eV below the conduction-band bottom. (−1/−4) lies 1.82 eV above the valence-band top and 2.26 eV below the conduction-band bottom. It takes more than one electron at once (negative U), and there the charge −2 lies 0.66 eV higher and −3 lies 0.46 eV higher.", "Counting from the valence-band top, the study from r²SCAN's energies, in HSE06's gap of 4.06 eV on r²SCAN's structure, has (+4/+1) unsettled at 1.06 eV; (+1/0) at 1.07 eV; (0/−4) at 1.77 eV. Not all of that study's levels are settled.", "At a charge of −4, it has 6 O at 2.14 to 2.33 Å, where Nb had 6 O at 1.76 to 2.22 Å. At a charge of −1, with one unpaired electron and 92% of the atoms' spin on two O, it has 6 O at 2.14 to 2.23 Å, where Nb had 6 O at 1.76 to 2.22 Å, and lies 0.3 Å off the site, and one O atom has moved 1.5 Å off its site, and two O have formed a bond of 1.29 Å. At a charge of 0, it has 6 O at 2.19 to 2.30 Å, where Nb had 6 O at 1.76 to 2.22 Å, and one O atom has moved 1.9 Å off its site, and two O have formed a bond of 1.38 Å. At a charge of +1, with one unpaired electron and 83% of the atoms' spin on two O, it has 6 O at 2.17 to 2.42 Å, where Nb had 6 O at 1.76 to 2.22 Å, and lies 0.3 Å off the site, and one O atom has moved 2.0 Å off its site, and two O have formed a bond of 1.27 Å. At a charge of +4, it has 5 O at 2.16 to 2.53 Å, where Nb had 6 O at 1.76 to 2.22 Å (of which 1 O is now 2.98 Å away), and one O atom has moved 2.5 Å off its site, and two O have formed a bond of 1.28 Å.", "At a charge of −2 it can rearrange, but the best such structure that was found misses being stable by 0.66 eV where it comes nearest: it has 6 O at 2.12 to 2.32 Å, where Nb had 6 O at 1.76 to 2.22 Å, and lies 0.3 Å off the site, and 2 O atoms have moved 0.6 to 0.8 Å off their sites, and two O have formed a bond of 1.43 Å.", "The defect's own relaxation in HSE06 gained 1.69 eV at +4, 1.03 eV at +3, 0.98 eV at +2, 0.40 eV at +1, 0.33 eV at 0, 0.14 eV at −1, 0.21 eV at −2, 0.14 eV at −3 and 0.16 eV at −4.", "At a charge of 0 the defect can capture an electron from the conduction-band bottom, which frees 2.33 eV. Its luminescence isn't settled, since with the atoms held the charge of −1 didn't stay on the defect, so these numbers are only for information. The atoms then move, by 5.1 amu^½ Å in mass-weighted distance, and give 2.51 eV to phonons, which is more than that, so it gives off no light. Of that relaxation, 0.17 eV is the correction for the cell's size, mostly for the ions' polarisation beyond it. The motion and its forces are only those within the cell. By the forces that set off that motion, the phonons' mean energy is 14 meV, and so the Huang–Rhys factor is 177. The two states' parabolas cross 0.00 eV up, which is the classical barrier to capture without light. Any error in HSE06's gap passes into these energies.", "In such a compound of Nb, HSE06's gap may be too wide as well as too narrow, and the levels' depths err with it.", "The search can miss holes that are trapped on separate anions, and the hybrid was given a further start for them only where its notes say so, on one choice of atoms. So a state with several holes may lie lower than any here, by some tenths of an eV or more, which would move or add levels on the valence band's side.", "At a charge of +4, some of the holes are in a bond between the host's own O atoms. In HSE06 the lowest such bond that we found in the perfect crystal, calculated likewise, has its own level (+2/0) 0.92 eV above the valence-band top. The perfect crystal wasn't tried with several such bonds, which may attract each other, so a level at which a second one forms may still be the host's."], "on DD-RSH-CAM": ["Our DFT code then relaxed the perfect cell and ten of the defect's structures in DD-RSH-CAM, on the same lattice. The perfect cell's atoms moved by up to 0.15 Å, which gained 1.89 eV, and the defect's structures were given the same moves beforehand. The valence-band top and the gap of 4.82 eV are DD-RSH-CAM's by our DFT code for the crystal's own cell, whose atoms were relaxed likewise, but on a k-mesh and with its symmetry kept. That hardly changed the gap. DD-RSH-CAM's share of exact exchange falls from 100% at short range to 18% at long range, which is the inverse of the crystal's electronic permittivity, and is half way between at 0.3 Å. Where a band edge is made of d levels whose shell isn't full, DD-RSH-CAM's gap can be far too wide: by 1 to 3 eV in the monoxides from MnO to NiO (Liu et al., 2020, J. Phys.: Condens. Matter 32, 015502). In our tests it is 0.7 eV too wide in TiO₂, whose shell is empty, and in LiCoO₂, whose cobalt has no moment, it is 6.5 eV where HSE06 gives 4.2.", "The study in r²SCAN has these doubts. At a charge of +1, but for the move of the valence-band top to HSE06's, holes are bound hardly more deeply than in the perfect crystal, if at all, and may lie on the host. So that charge isn't counted. Whether a charge more positive than 0 is stable isn't known, since that turns on an energy that this method can't give. But for a further hole, the hybrid started only from its structures, so a level beside a charge of +1 isn't settled here either.", "At each structure's end our DFT code searched for a lower electronic state, with the net spin free. The atoms were held in that search, so it can miss a state that is lower only once they have moved. At a charge of +4 the state that counts is that search's, with opposed moments and no net spin, and lies 0.81 eV below the state with no net spin from which the search began, which is part of its gain on relaxing. At a charge of +2 the state that counts is that search's, with opposed moments and no net spin, and lies 0.19 eV below the state with no net spin from which the search began, which is part of its gain on relaxing.", "At a charge of 0 the defect was also relaxed from this hybrid's state at a charge of −1, with a further hole put on another O nearby, which gave no clearly lower state with that hole trapped.", "With r²SCAN, VASP also relaxed the states that are stable or nearly so in a larger supercell, of 168 atoms whose images lie 12.8 Å apart, and corrected them likewise. That changed their energies by +0.86 eV at +4, +0.57 eV at +3, +0.15 eV at +1, +0.13 eV at 0, +0.05 eV at −1, +0.12 eV at −2 and +0.32 eV at −4. DD-RSH-CAM wasn't run in that cell, and its energies at those charges are given the same changes. Any other charge takes the change of the nearest one that was repeated.", "As the Fermi level rises through the gap, the defect's charge seems to go from +4 to +1, then 0, then −1, then −4. (+4/+1) isn't settled, and came out 1.61 eV above the valence-band top and 3.20 eV below the conduction-band bottom. It takes more than one electron at once (negative U), and there the charge +3 lies 0.23 eV higher and +2 lies 0.92 eV higher. (+1/0) isn't settled, and came out 1.88 eV above the valence-band top and 2.93 eV below the conduction-band bottom. (0/−1) lies 2.12 eV above the valence-band top and 2.70 eV below the conduction-band bottom. (−1/−4) lies 2.47 eV above the valence-band top and 2.35 eV below the conduction-band bottom. It takes more than one electron at once (negative U), and there the charge −2 lies 0.80 eV higher and −3 lies 0.29 eV higher.", "Counting from the valence-band top, the study from r²SCAN's energies, in HSE06's gap of 4.1 eV, has (+4/+1) unsettled at 1.06 eV; (+1/0) at 1.07 eV; (0/−4) at 1.77 eV. That puts (+1/0) 2.99 eV and (0/−4) 2.29 eV below HSE06's conduction-band bottom. Not all of that study's levels are settled.", "At a charge of −4, it has 6 O at 2.14 to 2.35 Å, where Nb had 6 O at 1.75 to 2.21 Å. At a charge of −1, with one unpaired electron and 94% of the atoms' spin on two O, it has 6 O at 2.13 to 2.24 Å, where Nb had 6 O at 1.75 to 2.21 Å, and lies 0.3 Å off the site, and one O atom has moved 1.6 Å off its site, and two O have formed a bond of 1.28 Å. At a charge of 0, it has 6 O at 2.19 to 2.31 Å, where Nb had 6 O at 1.75 to 2.21 Å, and one O atom has moved 2.0 Å off its site, and two O have formed a bond of 1.37 Å. At a charge of +1, with one unpaired electron and 88% of the atoms' spin on two O, it has 6 O at 2.18 to 2.43 Å, where Nb had 6 O at 1.75 to 2.21 Å, and lies 0.3 Å off the site, and one O atom has moved 2.0 Å off its site, and two O have formed a bond of 1.24 Å. At a charge of +4, it has 5 O at 2.14 to 2.55 Å, where Nb had 6 O at 1.75 to 2.21 Å (of which 1 O is now 3.08 Å away), and one O atom has moved 2.5 Å off its site, and two O have formed a bond of 1.28 Å.", "At a charge of −2 it can rearrange, but the best such structure that was found misses being stable by 0.80 eV where it comes nearest: it has 6 O at 2.12 to 2.33 Å, where Nb had 6 O at 1.75 to 2.21 Å, and lies 0.3 Å off the site, and 2 O atoms have moved 0.6 to 0.8 Å off their sites, and two O have formed a bond of 1.41 Å.", "The defect's own relaxation in DD-RSH-CAM gained 3.34 eV at +4, 1.93 eV at +3, 2.12 eV at +2, 0.74 eV at +1, 0.63 eV at 0, 0.24 eV at −1, 0.34 eV at −2, 0.24 eV at −3 and 0.26 eV at −4.", "The following capture's numbers are only for information, and aren't settled, since one of its two states isn't counted as stable. At a charge of −3 the defect can capture an electron from the conduction-band bottom, which frees 2.63 eV. The atoms then move, by 3.3 amu^½ Å in mass-weighted distance, and give 2.24 eV to phonons, so the emission peaks at 0.40 eV. Of that relaxation, 0.44 eV is the correction for the cell's size, mostly for the ions' polarisation beyond it. The motion and its forces are only those within the cell. By the forces that set off that motion, the phonons' mean energy is 63 meV, and so the Huang–Rhys factor is 36. That makes the band 0.88 eV wide at half its height in the cold, and 0.97 eV at 300 K. The two states' parabolas cross 0.02 eV up, which is the classical barrier to capture without light. Any error in DD-RSH-CAM's gap passes into these energies. This capture is at the level (−3/−4), 2.18 eV above the valence-band top and 2.63 eV below the conduction-band bottom. That isn't among the levels above, since the state at a charge of −3 misses being stable by 0.29 eV where it comes nearest. In that state, with one unpaired electron and 85% of the atoms' spin on one O, it has 6 O at 2.16 to 2.37 Å, where Nb had 6 O at 1.75 to 2.21 Å.", "The search can miss holes that are trapped on separate anions, and the hybrid was given a further start for them only where its notes say so, on one choice of atoms. So a state with several holes may lie lower than any here, by some tenths of an eV or more, which would move or add levels on the valence band's side.", "At a charge of +4, some of the holes are in a bond between the host's own O atoms. In DD-RSH-CAM the lowest such bond that we found in the perfect crystal, calculated likewise, has its own level (+2/0) 1.52 eV above the valence-band top. The perfect crystal wasn't tried with several such bonds, which may attract each other, so a level at which a second one forms may still be the host's."]}, "run_times": ["HSE06 single point, with a search for lower states, in our DFT code, 2 runs (70 atoms): 479 to 700 s each on 8 vCPUs (AMD EPYC, Intel Xeon).", "HSE06 relaxation, with a search for lower states, in our DFT code, 11 runs (70 atoms): 417 to 2,736 s each on 8 vCPUs (AMD EPYC, Intel Xeon).", "HSE06 band edges of the host in our DFT code (14 atoms): 23 s on 16 vCPUs (AMD EPYC).", "HSE06 relaxation of the host's own cell in our DFT code (14 atoms): 71 s on 8 vCPUs (AMD EPYC).", "HSE06 band edges of the host in our DFT code (14 atoms): 105 s on 8 vCPUs (Intel Xeon).", "DD-RSH-CAM single point, with a search for lower states, in our DFT code, 2 runs (70 atoms): 246 to 820 s each on 8 vCPUs (AMD EPYC, Intel Xeon).", "DD-RSH-CAM relaxation, with a search for lower states, in our DFT code, 11 runs (70 atoms): 867 to 4,382 s each on 8 vCPUs (AMD EPYC, Intel Xeon).", "DD-RSH-CAM band edges of the host in our DFT code (14 atoms): 26 s on 16 vCPUs (AMD EPYC).", "DD-RSH-CAM relaxation of the host's own cell in our DFT code (14 atoms): 243 s on 8 vCPUs (Intel Xeon).", "DD-RSH-CAM band edges of the host in our DFT code (14 atoms): 176 s on 8 vCPUs (Intel Xeon).", "HSE06 single point of a reference in our DFT code, 2 runs (1 atoms): 18 to 20 s each on 8 vCPUs (AMD EPYC).", "r²SCAN single point, with a search for lower states, in our DFT code, 5 runs (70 atoms): 41 to 271 s each on 8 vCPUs (AMD EPYC, Intel Xeon).", "r²SCAN single point of a reference in our DFT code, 2 runs (1 atoms): 4 to 5 s each on 8 vCPUs (AMD EPYC).", "G₀W₀ of the host in our DFT code (14 atoms): 17 s on 16 vCPUs (AMD EPYC).", "G₀W₀ of a doped supercell in our DFT code (70 atoms): 266 s on 16 vCPUs (Intel Xeon)."]}